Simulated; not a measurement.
{"formula": "C16H16O2", "space_group": "P2_1/c", "property": "refractive index and optical absorption", "method": {"name": "r²SCAN+rVV10 by independent particles, moved to HSE06's gap, without excitons, local fields, phonons or spin–orbit coupling", "program": "dft", "known_error": "In our tests on three crystals of molecules or rare-gas atoms the refractive index was 6 to 9% too high, partly because their relaxed cells are denser than the measured ones."}, "notes": ["Local fields, which are strong in a molecule or a molecular ion, would lower the index most along its bonds, and can halve the birefringence, though they hardly changed a carbonate's.", "The onsets rest on HSE06's gap, which is too narrow in such crystals, and leave out excitons, which lower a real edge and so take back much of that error, or reverse it. In our two tests, that gap lay 0.3 and 0.4 eV above the measured edge of absorption.", "Coordinates of k are in the reciprocal axes of the conventional cell."], "caution": "The crystal's structure or ground state is in some doubt; see the notes after the results.", "structure": {"cell": {"a": 5.523, "b": 9.801, "c": 12.162, "beta": 116.62}, "sites": [["C", "4e", 0.017, 0.0173, 0.3478], ["C", "4e", 0.0664, 0.5293, 0.9681], ["C", "4e", 0.1219, 0.0235, 0.1682], ["C", "4e", 0.1525, 0.5331, 0.7872], ["C", "4e", 0.2612, 0.6367, 0.0221], ["C", "4e", 0.3453, 0.6455, 0.8415], ["C", "4e", 0.3959, 0.6938, 0.9639], ["C", "4e", 0.4014, 0.1954, 0.9797], ["H", "4e", 0.0659, 0.5809, 0.3785], ["H", "4e", 0.1287, 0.5981, 0.196], ["H", "4e", 0.1302, 0.557, 0.6081], ["H", "4e", 0.2058, 0.226, 0.974], ["H", "4e", 0.3059, 0.6752, 0.1127], ["H", "4e", 0.2887, 0.094, 0.1844], ["H", "4e", 0.3776, 0.1696, 0.8881], ["H", "4e", 0.4599, 0.104, 0.0375], ["O", "4e", 0.4606, 0.699, 0.7852]], "relaxed_in": "r²SCAN+rVV10", "starting_structure": "a measured one from the Crystallography Open Database"}, "values": {"refractive_index_at_long_wavelengths": 2.28, "electronic_permittivity": 5.62, "refractive_index_at_589_nm": 2.38, "refractive_index_at_589_nm_by_polarisation": {"at 15° from a": 2.85, "at 42° from c": 2.05, "along b": 2.32}, "birefringence_at_long_wavelengths": 1.493, "birefringence_at_589_nm": 0.806, "abbe_number": null, "onset_of_direct_absorption_at_1_per_μm_eV": 1.7, "onset_above_band_gap_eV": 0.16, "onset_of_direct_absorption_at_10_per_μm_eV": 1.74, "direct_absorption_at_589_nm_per_μm": 35, "efficiency_of_an_ideal_solar_cell_0.5_μm_thick_by_direct_absorption_percent": 25.1}, "ground_state": {"method": "r²SCAN+rVV10", "program": "dft", "energy_above_hull_meV_per_atom": 169, "magnetic_order": "none"}, "notes_on_the_results": {"notes": ["Every transition is moved up by 0.51 eV, which makes the least direct gap 1.70 eV, as in HSE06. The band gap in HSE06 is 1.54 eV, and without phonons nothing is absorbed between the two.", "The transition across r²SCAN+rVV10's least direct gap, at the zone-boundary point k = (0.5, 0, 0), is allowed: its Kane energy 2|p|²/m is 1.10 eV, as a mean over polarisations. Another strong transition lies only 0.15 eV higher, and isn't counted.", "Some polarisation reaches 1 per μm at 1.70 eV, and at 2.15 eV all of them do, a spread of 0.45 eV. The first polarisation lies at 28° from a and the last at 57° from a, 85° apart.", "Up to 9 eV, the mean ε₂, smoothed by 0.1 eV, has 6 peaks, of which the lowest in energy and the most prominent are 15 at 1.9 eV, 3.7 at 5.6 eV, 1.3 at 6.5 eV and 2.1 at 7.2 eV.", "Light of 589 nm lies above the direct gap, so the index there is the real part of a complex one, which we haven't tested and which can change fast with the wavelength. The mean index doesn't rise from 656 nm to 486, where it is 3.01 and 0.68, so it has no Abbe number.", "The mean indices, the absorption, its onsets and the efficiency are from n and k averaged over the three principal polarisations, whose permittivities are the eigenvalues of the complex tensor. The electronic permittivity is the mean of those eigenvalues in the static limit, and so needn't be the mean index squared. At 589 nm the three polarisations have indices of 1.76, 2.32 and 3.05, and coefficients 4πk/λ of 2.3, 23 and 81 per μm. The principal polarisations aren't all linear here, so their indices differ from those of linear ones, which give the birefringence. The onsets that are given for single polarisations are for linear ones, which needn't be these. Where the polarisations differ much, a real film or powder can be far from their mean, depending on its grains' size and orientation. Strong transitions at lower photon energies push at least one polarisation's ε₁ near or below zero there. Local fields and those transitions' lifetimes would move and weaken that resonance, so the values at this wavelength are only rough.", "Sunlight (AM1.5G) offers 27.6 mA/cm² above the band gap of 1.54 eV, of which a film 500 nm thick on a mirror, with no reflection at its front, absorbs 22.0 by direct transitions. With only the radiative loss of a perfect absorber with that gap, a film's efficiency would be 25.1%.", "At photon energies where a polarisation has a negative ε₁ and an ε₂ under 0.05, it reflects light and hardly absorbs it, so its k counts as zero in the absorption, the onsets and the efficiency.", "The remaining notes are on the crystal's structure and ground state.", "Its volume ends 6% smaller than in the measured structure from which it began. The calculation leaves out thermal and zero-point expansion.", "In our tests on crystals of molecules, so narrow a gap in r²SCAN+rVV10 was typically 25 to 40% narrower than HSE06's, which may itself be too narrow."]}, "run_times": {"this_property": ["HSE06 single point with band energies (68 atoms, 24 k-points, bands at 5 k-points): 23 s on 32 vCPUs (AMD EPYC).", "r²SCAN+rVV10 single point with independent-particle optics (68 atoms, 36 k-points, 18-point k-mesh for the optics, 244 bands, k·p interpolation between the k-points): 28 s on 16 vCPUs (AMD EPYC).", "r²SCAN+rVV10 single point with independent-particle optics (68 atoms, 36 k-points, 1 k-point for the optics, 80 empty bands): 29 s on 16 vCPUs (Intel Xeon).", "Together these used 27 vCPU-minutes."]}}